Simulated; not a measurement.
{"formula": "Ba4Sn3O10", "space_group": "I4/mmm", "property": "point defect", "of": {"defect": "interstitial Sn"}, "method": {"name": "r²SCAN supercell at one k-point, searched from several starting structures in PBEsol, relaxed in VASP, given its energies by single points in our DFT code, corrected for its size, and set against HSE06's band edges", "program": "VASP 6.6.1 for the supercells' structures, with our DFT code for their energies, our DFT code for the band edges and the permittivity, and pydefect 0.10.1 for the correction", "known_error": "This sort of defect wasn't checked systematically, but donors' levels deeper than 0.1 eV were 0.4 eV from measured ones on average, and anion vacancies' 0.6 eV; formation energies were 0.5 eV off for Schottky and Frenkel pairs, nearly all in halides, and a like calculation of neutral oxygen vacancies was 0.8 eV off. All those tests but the oxygen vacancies' had VASP's energies for the supercells, and not our DFT code's. The cells weren't relaxed again in our DFT code, which would usually change the energies only slightly."}, "notes": ["Charges from +4 to −2 were calculated, in a supercell of 85 atoms whose images lie 9.3 Å apart. There, at one mean-value k-point, away from Γ, VASP relaxed 27 defect structures with PBEsol, and then, with r²SCAN, the best at each charge that the defect held. A relaxation stops, often at its first step in the second functional, once it is predicted to gain under 4 meV more in the first or 8 meV in the second, and that gain is counted. One that runs out of steps may have up to 50 meV left. The size correction (after Kumagai and Oba) uses a static permittivity of 14.9 to 18.6 by axis.", "The remaining notes are on the crystal's structure and ground state.", "The gap of an oxide of Zn, Cd, In or tetravalent Sn in r²SCAN is often half the real one."], "structure": {"cell": {"a": 4.143, "c": 29.83}, "sites": [["Ba", "4e", 0, 0, 0.2969], ["Ba", "4e", 0, 0, 0.4313], ["Sn", "2a", 0, 0, 0], ["Sn", "4e", 0, 0, 0.1387], ["O", "4c", 0, 0.5, 0], ["O", "4e", 0, 0, 0.0692], ["O", "4e", 0, 0, 0.2078], ["O", "8g", 0, 0.5, 0.1379]], "relaxed_in": "r²SCAN", "starting_structure": "a calculated one from the Alexandria database"}, "values": {"host_band_gap_eV": 3.13, "stable_charges": [4, 2, 1, 0], "further_charges_may_be_stable": true, "transition_levels": [{"charges": "+4/+2", "above_valence_band_eV": 1.95, "below_conduction_band_eV": 1.17}, {"charges": "+2/+1", "above_valence_band_eV": null, "below_conduction_band_eV": null}, {"charges": "+1/0", "above_valence_band_eV": 3.11, "below_conduction_band_eV": 0.01, "kind": "shallow donor"}], "formation_energy_with_fermi_level_at_valence_band_top_eV": {"+4": -4.37, "+2": -0.47, "+1": null, "0": 5.71}, "formation_energy_with_fermi_level_in_mid_gap_eV": 1.88, "growth_for_these_energies": {"favours_the_defect": "most", "chemical_potentials_from_elements_at_0_K_eV": {"Sn": 0.0}, "in_equilibrium_with": ["elemental Sn"]}, "opposite_growth": {"chemical_potentials_from_elements_at_0_K_eV": {"Sn": -4.13}, "in_equilibrium_with": ["O₂ gas at 1000 K and 1 bar", "solid Ba₃Sn₂O₇ from the Materials Project"], "adds_to_formation_energy_eV": 4.13}}, "ground_state": {"method": "r²SCAN", "program": "our DFT code", "energy_above_hull_meV_per_atom": 0, "magnetic_order": "none"}, "notes_on_the_results": {"notes": ["Aligned by the mean electrostatic potential, HSE06's valence-band top lies 0.82 eV below r²SCAN's, and its conduction-band bottom 0.14 eV above r²SCAN's, whose gap is 2.17 eV with the supercell's settings. These values leave out spin–orbit coupling, which hardly changes the ground state's gap. Unless it is said below, a deep level stays put while those edges move, so its depth changes by that edge's shift.", "The formation energies and levels are from single points in our DFT code with r²SCAN, at the same k-point, on the structures that VASP relaxed: the perfect cell's and the defect's at charges of +4, +3, +2, 0, −1 and −2, and also as the trapped electron distorts it. The elements' energies are our DFT code's too, as the chemical potentials are. The structures, the spins, the orbitals that decide which states count, the band masses and the relaxation that follows a capture are VASP's. So are r²SCAN's own gap and band edges above.", "The level (+4/+2) takes more than one electron at once, but there the charge +3 lies 0.06 eV higher with its electron self-trapped (and its self-interaction taken out), so near that a negative U isn't shown. The level (+1/0) is shallow: no deeper state of its electron was found by a search that began in PBEsol, and a hydrogen-like model with a calculated band mass of 0.34 free-electron masses binds it by roughly 0.015 eV.", "At a charge of +2, it has 4 O at 2.06 to 2.49 Å, and one Ba atom has moved 2.0 Å away from it. At a charge of +4, it has 6 O at 1.98 to 2.26 Å, and one Ba atom has moved 2.1 Å away from it.", "The following capture's numbers are only for information, and aren't settled, since one of its two states is never stable. At a charge of +3 the defect can capture a hole from the valence-band top, which frees 2.01 eV. The atoms then move, by 5.1 amu^½ Å in mass-weighted distance, and give 1.42 eV to phonons, so the emission peaks at 0.59 eV. Of that relaxation, 0.34 eV is the correction for the cell's size, mostly for the ions' polarisation beyond it. The motion and its forces are only those within the cell. By the forces that set off that motion, the phonons' mean energy is 37 meV, and so the Huang–Rhys factor is 38. That makes the band 0.54 eV wide at half its height in the cold, and 0.69 eV at 300 K. The two states' parabolas cross 0.06 eV up, which is the classical barrier to capture without light. Any error in HSE06's gap passes into these energies. This capture is at the level (+4/+3), 2.01 eV above the valence-band top and 1.12 eV below the conduction-band bottom. That isn't among the levels above, since the state at a charge of +3 misses being stable by 0.06 eV where it comes nearest. In that state the electron traps itself. 38% of its orbital is on one Sn, with 36% in all on four O nearby. The Sn's 6 bonds to O, of 1.98 to 2.26 Å, change by between −0.05 and +0.64 Å. The Sn moves 0.27 Å relative to those neighbours.", "With the Fermi level at the valence-band top, the formation energy is −2.36 eV at a charge of +3, 9.76 eV at −1 and 13.72 eV at −2. By these runs those charges are never stable, and in a larger cell the defect may not keep −1 and −2.", "O₂ is taken as no richer than at 1000 K and 1 bar, and all else is at 0 K. With the Fermi level near enough to the valence-band top its energy is below zero, so it would form until it had pushed the Fermi level back.", "The size correction reaches 1.8 eV, so the energy at a charge of +4 is less sure. Only its likeliest places were calculated, so a lower one may have been missed. At a charge of +2 and +4 it has pushed one Ba so far that it may have taken that atom's site, and left that atom as the interstitial. The two may then cost less apart. Only the nearest neighbours are listed, so longer bonds may be left out. HSE06 often makes so wide a gap too narrow, by a few tenths of an eV or, in the widest, by over 2 eV, so levels may lie further from one edge or both than is given, and one just inside the true gap may be missed. The edges' error also passes into the formation energies of charged states, and of those with a shallow or localised carrier.", "At some charges this defect may be lower with a carrier that traps itself beside it, since such a trap wasn't sought at every charge. So the values that this is likeliest to change aren't given, and the others are for the structures that were found."]}, "run_times": {"this_property": ["Our DFT code, r²SCAN single point, 9 runs: from 8 s (17 atoms, 49 k-points) to 59 s (86 atoms, 1 k-point, spin-polarised, charged cell) on 4 vCPUs, summing to 5.0 min.", "Our DFT code, HSE06 single point with band energies (17 atoms, 49 k-points, bands at 2 k-points): 71 s on 16 vCPUs (AMD EPYC).", "Our DFT code, r²SCAN single point with band energies, 2 runs (17 atoms, 81 k-points): 13 s (bands at 4 k-points) and 15 s (bands at 15 k-points) on 4 vCPUs.", "Our DFT code, r²SCAN DFPT Γ-point phonons, permittivity and Born charges with their ground state (17 atoms, 81 k-points, further k-points of its own for the field's response): 46 s on 16 vCPUs (AMD EPYC).", "pydefect, finite-size charge corrections, 32 runs: 2 to 6 s each on 4 vCPUs (AMD EPYC), summing to 80 s.", "Its runs, timed or not, include those on the perfect crystal, and any on an element, but not those behind its hull of competing phases."]}}